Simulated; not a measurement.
{"material": "amorphous Nb₇₈Ta₁₅Ti₇ oxide", "nominal_atomic_percent": {"Nb": 22.51, "O": 71.14, "Ta": 4.33, "Ti": 2.02}, "how_its_cells_were_made": "The learned potential PET-MAD-S 1.6 cooled 6 melts of about 98 atoms (starting temperature 3200 to 3800 K) at 70 to 84 K/ps, with its pressure corrected to DFT's, to 45% of their starting temperature, and then to 300 K in a few ps. VASP, in r²SCAN+rVV10 without spin, then relaxed each glass's atoms and volume at 0 K. Springs kept the hot anions from pairing. So fast a quench leaves more disorder than a real glass has, and the composition may really crystallise or unmix.", "cell": "Number 1 of 6. One cell's values scatter about the glass's.", "atoms_in_the_cell": {"Nb": 22, "O": 69, "Ta": 4, "Ti": 2}, "structure": {"method": "A learned potential's quench, last relaxed in r²SCAN+rVV10 by our DFT code.", "cubic_cell_side_angstrom": 11.217, "positions_angstrom": {"Nb": [[7.61, 4.37, 0.27], [9.92, 2.21, 0.98], [10.48, 10.27, 6.48], [1.4, 6.61, 3.62], [10.74, 3.82, 3.84], [0.15, 9.17, 10.05], [9.45, 7.27, 3.17], [1.02, 9.88, 2.31], [1.56, 5.05, 8.93], [7.78, 8.97, 7.51], [2.36, 3.52, 2.5], [7.62, 2.14, 3.49], [7.43, 5.79, 5.98], [3.2, 9.98, 9.24], [7.15, 1.34, 10.72], [1.66, 1.03, 5.05], [2.04, 1.29, 10.92], [4.64, 10.6, 6.39], [8.85, 7.55, 10.76], [2.38, 7.3, 0.48], [3.47, 2.47, 7.8], [10.93, 7.31, 6.81]], "O": [[6.05, 3.06, 3.3], [6.16, 9.74, 7.43], [10.35, 3.86, 5.8], [5.31, 2.99, 7.57], [10.54, 7.18, 10.16], [8.51, 8.88, 3.33], [3.85, 0.59, 8.0], [3.49, 0.25, 5.25], [0.04, 8.05, 3.31], [2.26, 8.39, 9.91], [3.96, 4.53, 2.6], [6.02, 5.08, 5.04], [11.12, 4.09, 8.71], [3.01, 4.48, 8.01], [1.83, 5.95, 1.84], [5.41, 6.88, 3.23], [1.06, 6.56, 8.02], [7.98, 8.27, 9.17], [9.13, 6.95, 1.4], [9.5, 3.95, 0.31], [8.92, 2.31, 7.81], [9.44, 5.98, 7.19], [8.96, 3.64, 3.32], [7.69, 2.46, 1.23], [6.6, 3.28, 10.38], [6.87, 1.14, 8.88], [2.62, 2.72, 0.76], [2.27, 2.38, 9.32], [2.66, 2.08, 3.48], [0.14, 1.6, 11.19], [0.86, 8.54, 0.68], [7.96, 5.87, 10.37], [8.9, 10.56, 7.55], [2.16, 5.73, 10.55], [3.55, 0.24, 10.54], [7.1, 8.4, 0.49], [6.24, 11.11, 0.3], [0.4, 6.4, 5.41], [1.51, 4.55, 3.97], [0.27, 2.08, 4.46], [2.97, 7.01, 4.55], [1.27, 10.73, 9.72], [10.68, 5.65, 3.21], [2.5, 2.41, 6.27], [8.45, 6.28, 4.46], [0.25, 3.17, 2.12], [4.15, 7.68, 0.54], [7.34, 0.27, 3.31], [9.47, 1.29, 2.58], [6.85, 7.28, 6.76], [10.46, 10.28, 2.08], [2.47, 8.32, 2.53], [9.26, 8.42, 6.26], [4.88, 9.16, 5.07], [7.78, 2.25, 5.35], [4.88, 9.49, 2.26], [1.81, 11.14, 1.27], [9.73, 9.46, 10.79], [6.01, 0.76, 6.32], [6.73, 5.11, 1.71], [9.72, 10.88, 4.87], [8.94, 1.04, 10.82], [3.4, 9.48, 7.46], [1.37, 10.66, 3.98], [0.43, 8.89, 5.9], [4.82, 9.32, 9.92], [0.66, 0.33, 6.58], [10.95, 8.93, 8.23], [7.63, 4.24, 7.18]], "Ta": [[9.66, 3.99, 7.47], [5.56, 9.3, 0.49], [6.98, 2.14, 7.19], [4.26, 8.22, 3.6]], "Ti": [[5.6, 4.91, 3.19], [9.01, 10.67, 3.24]]}}, "density": {"method": "The volume that VASP's r²SCAN+rVV10 gave after the learned potential's quench.", "known_error": "It was 4% from the measured density (root mean square) in 45 oxide glasses and dense films.", "g_per_cm3": 4.67}, "thermal_conductivity": {"method": "Calculated by the harmonic theory of Allen and Feldman, in r²SCAN+rVV10 without spin, by our plane-wave PAW DFT code. That relaxed the cell's atoms again at its volume, to 0.003 eV/Å, and found its force constants by perturbation theory, at 500 eV and Γ. They were interpolated to 4×4×4 wavevectors, with the long-ranged forces of the Born charges. A mode's diffusivity sums its couplings to the others by the heat flux, and we gave that sum's delta function a Gaussian's standard deviation of 1.2 meV, which is four spacings of the lower half of the modes. The modes have Bose–Einstein statistics, and the structure is frozen at every temperature. Anharmonicity, the long free paths of sound waves, any electrons' heat and a film's interfaces are left out.", "known_error": "It usually reads low, and it failed its check on films. For about 55 bulk oxide glasses at room temperature, it gave a median 0.8 of the measured value, and 0.65 to 1.1 for eight in ten. About a quarter of those were measured as diffusivities, which we multiplied by our own heat capacities. For 19 oxide and nitride films the median was 0.8 too, but that range was 0.5 to 1.6, and it predicted the changes between one laboratory's films no better than assuming none. In–Zn and In–Ga–Zn oxides read 0.45 to 0.75, and no oxide of Hf or Zr could be checked. Other temperatures are nearly unchecked, and the cold values can be much lower still, as Si₃N₄'s was at 100 K.", "cautions": ["Some of these results are doubtful; see the notes after them."], "at_300_k_w_per_m_k": 0.72, "along_x_y_and_z_at_300_k_w_per_m_k": [0.665, 0.748, 0.749], "by_temperature_w_per_m_k": {"100 K": 0.372, "150 K": 0.505, "200 K": 0.599, "250 K": 0.669, "300 K": 0.72, "400 K": 0.789, "500 K": 0.83, "600 K": 0.855}, "notes_on_the_results": {"cautions": ["In this cell, some interpolated modes away from Γ are imaginary, and are left out."]}}, "dielectric_response": {"method": "Perturbation theory in r²SCAN+rVV10 by our DFT code, on a shifted 2×2×2 mesh, with the ions' part from the harmonic modes at Γ. One soft mode can dominate that part in a cell.", "known_error": "These weren't themselves checked against measurements. In 356 oxide cells both constants were a median 2% above those of a method in VASP, whose static constant erred by about 25% against measured oxides. That one was 1.6 to 1.8 times too high for five of nine films with much La or Zr, and only 0.4 to 0.6 of the four highest measured constants, those of Nb₂O₅, SrTa₂O₆, LaLuO₃ and a bismuth borate.", "electronic_dielectric_constant": 4.49, "static_dielectric_constant": 22.4, "mean_born_charges_e": {"Nb": 6.24, "O": -2.52, "Ta": 6.27, "Ti": 5.73}}, "run_times": ["r²SCAN+rVV10 relaxation, perturbation theory with a field and Allen–Feldman sums in our DFT code (97 atoms): 379 s on 16 vCPUs (AMD EPYC)."]}